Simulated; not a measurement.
{"material": "amorphous B₀.₈Al₀.₂O₁.₅ on GaN", "family": "amorphous insulators on GaN and silicon carbide", "design": {"channel": "GaN", "host": "B", "guest": "Al", "share": 0.2, "nitrogen": 0}, "what": "one periodic stack of amorphous B₀.₈Al₀.₂O₁.₅ and GaN(0001), with two interfaces", "formula": "Al11Ga120B43H18N120O90", "method": "Quenched from the melt with the learned potential PET-MAD, and partly relaxed in r²SCAN with the channel's inner planes held. The barriers use this stack's line-up, HSE06 edges for the channel, and dielectric-dependent PBE0 edges for the vibrating glass. The channel is two mirrored halves, whose backs are capped with hydrogen and face each other across a gap.", "check_against_measurements": {"summary": "Barriers for holes were compared with 18 photoemission values from three groups, mostly of simple oxides on GaN. A change of insulator within one group's values was 0.63 eV off, against 1.03 eV for predicting no change, but among the metal oxides alone it was hardly better than predicting no change. Barriers for electrons failed the same check (1.6 eV off, no better than no change), and oxynitrides, the interface's own dipole and the other properties are unchecked.", "properties": {"barrier for holes": {"bar": "missed, with an error in a change of 0.63 eV, where 0.5 was allowed and predicting no change gives 1.03", "least_change_taken_as_resolved": "0.65 eV"}}, "failed": {"barrier for electrons": "an error in a change of 1.63 eV, against a bar of 0.50 and 1.60 for predicting no change"}}, "known_limit": "Against 12 measured cases on GaN and SiC, ten of this method's conduction edges were within about 0.8 eV, as often high as low. MgO's was about 3 eV too low, and that of an oxide of Al and Ti 1.5 eV too high. So a change in the barrier for electrons between insulators was no better than predicting none.", "caveats": ["By our own rule, a cell is partly crystallised if its cations' strongest Bragg peak is over half a perfect crystal's. Glassy ones have 0.15 to 0.4 of it, and some lie between.", "The hybrid's gaps of these glasses can miss those of real films by about 2 eV either way. Silica's is 9.9 eV against a measured 8.9 (Afanas'ev and Stesmans, 2000), and MgO's barriers on GaN are 2.3 eV for holes and 0.1 for electrons, against a measured 1.2 and 2.8 (Supardan and colleagues, 2019)."], "quench_ps": 13.8, "partly_crystallised": false, "strongest_bragg_peak_of_the_cations": 0.205, "barriers_ev": {"electrons": 4.265, "holes": 1.897}, "r2scan_gap_at_one_k_point_ev": 1.261, "largest_force_left_ev_angstrom": 0.075, "structure_from_learned_potential": {"lattice_angstrom": [[9.567, 5.524, 0.0], [-9.567, 5.524, 0.0], [0.0, 0.0, 48.377]], "sites_fractional": [["Ga", 0.0066, 0.4987, 0.5793], ["Ga", 0.164, 0.8506, 0.58], ["Ga", 0.0138, 0.0002, 0.5807], ["Ga", 0.1456, 0.3182, 0.5761], ["Ga", 0.3298, 0.6645, 0.5785], ["Ga", 0.3347, 0.1693, 0.5787], ["Ga", 0.4941, 0.4922, 0.5769], ["Ga", 0.6625, 0.8269, 0.5781], ["Ga", 0.4991, 0.9961, 0.5812], ["Ga", 0.6696, 0.3269, 0.581], ["Ga", 0.8307, 0.6612, 0.5806], ["Ga", 0.8358, 0.1502, 0.5831], ["N", 0.1678, 0.6774, 0.5682], ["N", 0.3377, 0.0048, 0.5665], ["N", 0.171, 0.1654, 0.5645], ["N", 0.3229, 0.4916, 0.5665], ["N", 0.4977, 0.8289, 0.5664], ["N", 0.5042, 0.3314, 0.5664], ["N", 0.6618, 0.6592, 0.5669], ["N", 0.8365, 0.9877, 0.5671], ["N", 0.6688, 0.1583, 0.5682], ["N", 0.8356, 0.4964, 0.5682], ["N", 0.9911, 0.8251, 0.5653], ["N", 0.9867, 0.3291, 0.5643], ["Ga", 0.1663, 0.6686, 0.5267], ["Ga", 0.3343, 0.0006, 0.5263], ["Ga", 0.1669, 0.1656, 0.5251], ["Ga", 0.3316, 0.4988, 0.5258], ["Ga", 0.5, 0.8337, 0.5261], ["Ga", 0.5009, 0.3322, 0.526], ["Ga", 0.6673, 0.6664, 0.5261], ["Ga", 0.8349, 0.9996, 0.5268], ["Ga", 0.6678, 0.1653, 0.5275], ["Ga", 0.8335, 0.4993, 0.5271], ["Ga", 0.9986, 0.8325, 0.5259], ["Ga", 0.997, 0.3323, 0.5253], ["N", 0.0, 0.5, 0.5131], ["N", 0.1667, 0.8333, 0.5131], ["N", 0.0, 0.0, 0.5131], ["N", 0.1667, 0.3333, 0.5131], ["N", 0.3333, 0.6667, 0.5131], ["N", 0.3333, 0.1667, 0.5131], ["N", 0.5, 0.5, 0.5131], ["N", 0.6667, 0.8333, 0.5131], ["N", 0.5, 0.0, 0.5131], ["N", 0.6667, 0.3333, 0.5131], ["N", 0.8333, 0.6667, 0.5131], ["N", 0.8333, 0.1667, 0.5131], ["Ga", 0.0, 0.5, 0.4726], ["Ga", 0.1667, 0.8333, 0.4726], ["Ga", 0.0, 0.0, 0.4726], ["Ga", 0.1667, 0.3333, 0.4726], ["Ga", 0.3333, 0.6667, 0.4726], ["Ga", 0.3333, 0.1667, 0.4726], ["Ga", 0.5, 0.5, 0.4726], ["Ga", 0.6667, 0.8333, 0.4726], ["Ga", 0.5, 0.0, 0.4726], ["Ga", 0.6667, 0.3333, 0.4726], ["Ga", 0.8333, 0.6667, 0.4726], ["Ga", 0.8333, 0.1667, 0.4726], ["N", 0.1667, 0.6667, 0.4594], ["N", 0.3333, 1.0, 0.4594], ["N", 0.1667, 0.1667, 0.4594], ["N", 0.3333, 0.5, 0.4594], ["N", 0.5, 0.8333, 0.4594], ["N", 0.5, 0.3333, 0.4594], ["N", 0.6667, 0.6667, 0.4594], ["N", 0.8333, 1.0, 0.4594], ["N", 0.6667, 0.1667, 0.4594], ["N", 0.8333, 0.5, 0.4594], ["N", 0.0, 0.8333, 0.4594], ["N", 1.0, 0.3333, 0.4594], ["Ga", 0.1667, 0.6667, 0.4189], ["Ga", 0.3333, 1.0, 0.4189], ["Ga", 0.1667, 0.1667, 0.4189], ["Ga", 0.3333, 0.5, 0.4189], ["Ga", 0.5, 0.8333, 0.4189], ["Ga", 0.5, 0.3333, 0.4189], ["Ga", 0.6667, 0.6667, 0.4189], ["Ga", 0.8333, 1.0, 0.4189], ["Ga", 0.6667, 0.1667, 0.4189], ["Ga", 0.8333, 0.5, 0.4189], ["Ga", 0.0, 0.8333, 0.4189], ["Ga", 1.0, 0.3333, 0.4189], ["N", 0.0, 0.5, 0.4057], ["N", 0.1667, 0.8333, 0.4057], ["N", 0.0, 0.0, 0.4057], ["N", 0.1667, 0.3333, 0.4057], ["N", 0.3333, 0.6667, 0.4057], ["N", 0.3333, 0.1667, 0.4057], ["N", 0.5, 0.5, 0.4057], ["N", 0.6667, 0.8333, 0.4057], ["N", 0.5, 0.0, 0.4057], ["N", 0.6667, 0.3333, 0.4057], ["N", 0.8333, 0.6667, 0.4057], ["N", 0.8333, 0.1667, 0.4057], ["Ga", 0.0, 0.5, 0.3652], ["Ga", 0.1667, 0.8333, 0.3652], ["Ga", 0.0, 0.0, 0.3652], ["Ga", 0.1667, 0.3333, 0.3652], ["Ga", 0.3333, 0.6667, 0.3652], ["Ga", 0.3333, 0.1667, 0.3652], ["Ga", 0.5, 0.5, 0.3652], ["Ga", 0.6667, 0.8333, 0.3652], ["Ga", 0.5, 0.0, 0.3652], ["Ga", 0.6667, 0.3333, 0.3652], ["Ga", 0.8333, 0.6667, 0.3652], ["Ga", 0.8333, 0.1667, 0.3652], ["N", 0.1667, 0.6667, 0.352], ["N", 0.3333, 1.0, 0.352], ["N", 0.1667, 0.1667, 0.352], ["N", 0.3333, 0.5, 0.352], ["N", 0.5, 0.8333, 0.352], ["N", 0.5, 0.3333, 0.352], ["N", 0.6667, 0.6667, 0.352], ["N", 0.8333, 1.0, 0.352], ["N", 0.6667, 0.1667, 0.352], ["N", 0.8333, 0.5, 0.352], ["N", 0.0, 0.8333, 0.352], ["N", 1.0, 0.3333, 0.352], ["H", 0.3333, 1.0, 0.3309], ["H", 0.1667, 0.1667, 0.3309], ["H", 0.3333, 0.5, 0.3309], ["H", 0.5, 0.8333, 0.3309], ["H", 0.6667, 0.6667, 0.3309], ["H", 0.6667, 0.1667, 0.3309], ["H", 0.8333, 0.5, 0.3309], ["H", 0.0, 0.8333, 0.3309], ["H", 1.0, 0.3333, 0.3309], ["Ga", 0.9974, 0.5003, 0.004], ["Ga", 0.1631, 0.8385, 0.9986], ["Ga", 0.9986, 0.0061, 0.9991], ["Ga", 0.1729, 0.3417, 0.9976], ["Ga", 0.3352, 0.6694, 0.9994], ["Ga", 0.3438, 0.177, 0.9976], ["Ga", 0.4872, 0.4859, 0.0023], ["Ga", 0.6671, 0.8326, 0.0001], ["Ga", 0.4944, 0.0152, 0.0008], ["Ga", 0.6659, 0.3361, 0.0025], ["Ga", 0.8216, 0.6658, 0.9996], ["Ga", 0.8343, 0.1673, 0.0001], ["N", 0.1644, 0.67, 0.012], ["N", 0.324, 0.0005, 0.0143], ["N", 0.1686, 0.1714, 0.0117], ["N", 0.3317, 0.5042, 0.0145], ["N", 0.5005, 0.8432, 0.0105], ["N", 0.5044, 0.3331, 0.0164], ["N", 0.6546, 0.6593, 0.0138], ["N", 0.8312, 0.0016, 0.0136], ["N", 0.6717, 0.1706, 0.0133], ["N", 0.8336, 0.5052, 0.0133], ["N", 0.9913, 0.8331, 0.0112], ["N", 0.9986, 0.334, 0.0132], ["Ga", 0.1676, 0.6685, 0.0535], ["Ga", 0.3319, 0.0008, 0.0538], ["Ga", 0.1679, 0.1678, 0.0524], ["Ga", 0.3326, 0.4999, 0.054], ["Ga", 0.5004, 0.8348, 0.0528], ["Ga", 0.4995, 0.3325, 0.0552], ["Ga", 0.6647, 0.6652, 0.0539], ["Ga", 0.8336, 0.0003, 0.0536], ["Ga", 0.6678, 0.1668, 0.0539], ["Ga", 0.8327, 0.5009, 0.0543], ["Ga", 0.9992, 0.8339, 0.0527], ["Ga", 0.0004, 0.3323, 0.0538], ["N", 0.0, 0.5, 0.0669], ["N", 0.1667, 0.8333, 0.0669], ["N", 0.0, 0.0, 0.0669], ["N", 0.1667, 0.3333, 0.0669], ["N", 0.3333, 0.6667, 0.0669], ["N", 0.3333, 0.1667, 0.0669], ["N", 0.5, 0.5, 0.0669], ["N", 0.6667, 0.8333, 0.0669], ["N", 0.5, 0.0, 0.0669], ["N", 0.6667, 0.3333, 0.0669], ["N", 0.8333, 0.6667, 0.0669], ["N", 0.8333, 0.1667, 0.0669], ["Ga", 0.0, 0.5, 0.1074], ["Ga", 0.1667, 0.8333, 0.1074], ["Ga", 0.0, 0.0, 0.1074], ["Ga", 0.1667, 0.3333, 0.1074], ["Ga", 0.3333, 0.6667, 0.1074], ["Ga", 0.3333, 0.1667, 0.1074], ["Ga", 0.5, 0.5, 0.1074], ["Ga", 0.6667, 0.8333, 0.1074], ["Ga", 0.5, 0.0, 0.1074], ["Ga", 0.6667, 0.3333, 0.1074], ["Ga", 0.8333, 0.6667, 0.1074], ["Ga", 0.8333, 0.1667, 0.1074], ["N", 0.1667, 0.6667, 0.1206], ["N", 0.3333, 1.0, 0.1206], ["N", 0.1667, 0.1667, 0.1206], ["N", 0.3333, 0.5, 0.1206], ["N", 0.5, 0.8333, 0.1206], ["N", 0.5, 0.3333, 0.1206], ["N", 0.6667, 0.6667, 0.1206], ["N", 0.8333, 1.0, 0.1206], ["N", 0.6667, 0.1667, 0.1206], ["N", 0.8333, 0.5, 0.1206], ["N", 0.0, 0.8333, 0.1206], ["N", 1.0, 0.3333, 0.1206], ["Ga", 0.1667, 0.6667, 0.1611], ["Ga", 0.3333, 1.0, 0.1611], ["Ga", 0.1667, 0.1667, 0.1611], ["Ga", 0.3333, 0.5, 0.1611], ["Ga", 0.5, 0.8333, 0.1611], ["Ga", 0.5, 0.3333, 0.1611], ["Ga", 0.6667, 0.6667, 0.1611], ["Ga", 0.8333, 1.0, 0.1611], ["Ga", 0.6667, 0.1667, 0.1611], ["Ga", 0.8333, 0.5, 0.1611], ["Ga", 0.0, 0.8333, 0.1611], ["Ga", 1.0, 0.3333, 0.1611], ["N", 0.0, 0.5, 0.1743], ["N", 0.1667, 0.8333, 0.1743], ["N", 0.0, 0.0, 0.1743], ["N", 0.1667, 0.3333, 0.1743], ["N", 0.3333, 0.6667, 0.1743], ["N", 0.3333, 0.1667, 0.1743], ["N", 0.5, 0.5, 0.1743], ["N", 0.6667, 0.8333, 0.1743], ["N", 0.5, 0.0, 0.1743], ["N", 0.6667, 0.3333, 0.1743], ["N", 0.8333, 0.6667, 0.1743], ["N", 0.8333, 0.1667, 0.1743], ["Ga", 0.0, 0.5, 0.2147], ["Ga", 0.1667, 0.8333, 0.2147], ["Ga", 0.0, 0.0, 0.2147], ["Ga", 0.1667, 0.3333, 0.2147], ["Ga", 0.3333, 0.6667, 0.2147], ["Ga", 0.3333, 0.1667, 0.2147], ["Ga", 0.5, 0.5, 0.2147], ["Ga", 0.6667, 0.8333, 0.2147], ["Ga", 0.5, 0.0, 0.2147], ["Ga", 0.6667, 0.3333, 0.2147], ["Ga", 0.8333, 0.6667, 0.2147], ["Ga", 0.8333, 0.1667, 0.2147], ["N", 0.1667, 0.6667, 0.228], ["N", 0.3333, 1.0, 0.228], ["N", 0.1667, 0.1667, 0.228], ["N", 0.3333, 0.5, 0.228], ["N", 0.5, 0.8333, 0.228], ["N", 0.5, 0.3333, 0.228], ["N", 0.6667, 0.6667, 0.228], ["N", 0.8333, 1.0, 0.228], ["N", 0.6667, 0.1667, 0.228], ["N", 0.8333, 0.5, 0.228], ["N", 0.0, 0.8333, 0.228], ["N", 1.0, 0.3333, 0.228], ["H", 0.3333, 1.0, 0.2491], ["H", 0.1667, 0.1667, 0.2491], ["H", 0.3333, 0.5, 0.2491], ["H", 0.5, 0.8333, 0.2491], ["H", 0.6667, 0.6667, 0.2491], ["H", 0.6667, 0.1667, 0.2491], ["H", 0.8333, 0.5, 0.2491], ["H", 0.0, 0.8333, 0.2491], ["H", 1.0, 0.3333, 0.2491], ["O", 0.4627, 0.4787, 0.6167], ["B", 0.8886, 0.9283, 0.7166], ["B", 0.43, 0.5543, 0.8585], ["B", 0.7935, 0.5696, 0.7859], ["O", 0.6901, 0.9901, 0.8531], ["O", 0.3775, 0.4683, 0.8355], ["O", 0.301, 0.8083, 0.7884], ["O", 0.434, 0.8353, 0.829], ["B", 0.4361, 0.8435, 0.7974], ["B", 0.1892, 0.5583, 0.6295], ["O", 0.3253, 0.6277, 0.6176], ["O", 0.4378, 0.4243, 0.9277], ["O", 0.0718, 0.7818, 0.7528], ["O", 0.7369, 0.008, 0.7744], ["B", 0.2733, 0.1719, 0.8683], ["Al", 0.6789, 0.6456, 0.7339], ["O", 0.0778, 0.5835, 0.7365], ["O", 0.0179, 0.1925, 0.6039], ["O", 0.1433, 0.395, 0.9633], ["O", 0.3214, 0.9997, 0.6501], ["O", 0.2407, 0.3559, 0.6383], ["O", 0.0008, 0.0458, 0.9621], ["O", 0.7689, 0.5974, 0.7582], ["O", 0.8505, 0.4018, 0.7416], ["B", 0.9576, 0.1797, 0.7367], ["O", 0.7096, 0.2083, 0.77], ["B", 0.764, 0.5034, 0.9472], ["O", 0.8315, 0.2899, 0.9175], ["O", 0.6634, 0.3636, 0.9634], ["Al", 0.5806, 0.5352, 0.9078], ["O", 0.9652, 0.3393, 0.7978], ["O", 0.7144, 0.4795, 0.919], ["Al", 0.9226, 0.7799, 0.7616], ["O", 0.1319, 0.1021, 0.87], ["B", 0.7211, 0.9271, 0.6294], ["O", 0.703, 0.2201, 0.8286], ["Al", 0.7995, 0.3167, 0.8008], ["O", 0.4738, 0.7455, 0.7877], ["O", 0.2774, 0.1611, 0.6743], ["O", 0.206, 0.9652, 0.9161], ["O", 0.851, 0.159, 0.9604], ["B", 0.2802, 0.1075, 0.9159], ["O", 0.9783, 0.2617, 0.6654], ["O", 0.7539, 0.6206, 0.9616], ["O", 0.1861, 0.8812, 0.9623], ["O", 0.8329, 0.6676, 0.618], ["B", 0.5046, 0.5269, 0.6869], ["B", 0.0257, 0.6045, 0.9373], ["O", 0.7594, 0.4482, 0.7962], ["O", 0.1565, 0.2685, 0.695], ["O", 0.0321, 0.9479, 0.8317], ["B", 0.9439, 0.1092, 0.9493], ["O", 0.742, 0.0405, 0.6161], ["O", 0.5184, 0.5459, 0.8761], ["O", 0.5675, 0.2511, 0.6635], ["O", 0.9498, 0.2418, 0.7135], ["Al", 0.2077, 0.0642, 0.6391], ["B", 0.9197, 0.9825, 0.6635], ["B", 0.7686, 0.9318, 0.8497], ["O", 0.5417, 0.9945, 0.7951], ["O", 0.3573, 0.8107, 0.6586], ["O", 0.075, 0.4822, 0.6139], ["O", 0.0401, 0.0608, 0.6478], ["B", 0.9486, 0.5054, 0.725], ["B", 0.7294, 0.2798, 0.7447], ["O", 0.685, 0.3321, 0.8704], ["B", 0.5305, 0.0791, 0.7261], ["B", 0.7127, 0.7181, 0.9488], ["Al", 0.0597, 0.233, 0.6381], ["B", 0.6266, 0.0458, 0.7703], ["Al", 0.4203, 0.1235, 0.6783], ["O", 0.6226, 0.7922, 0.6185], ["O", 0.4408, 0.5241, 0.7735], ["O", 0.3282, 0.2229, 0.6178], ["Al", 0.4788, 0.638, 0.6338], ["O", 0.3172, 0.6415, 0.9625], ["O", 0.08, 0.6191, 0.7848], ["O", 0.8837, 0.0233, 0.7361], ["O", 0.9546, 0.1573, 0.9227], ["O", 0.6477, 0.2915, 0.6175], ["O", 0.737, 0.8276, 0.8304], ["Al", 0.88, 0.8419, 0.8147], ["O", 0.6736, 0.6983, 0.9229], ["O", 0.3432, 0.24, 0.8448], ["O", 0.6179, 0.5745, 0.7029], ["O", 0.607, 0.7285, 0.7514], ["O", 0.0545, 0.7281, 0.9255], ["O", 0.2157, 0.6353, 0.825], ["Al", 0.5737, 0.0156, 0.8341], ["B", 0.3468, 0.3374, 0.8275], ["B", 0.0852, 0.6687, 0.7584], ["O", 0.6311, 0.2223, 0.7251], ["O", 0.3429, 0.1804, 0.8922], ["O", 0.3777, 0.3451, 0.9739], ["B", 0.6477, 0.3389, 0.6434], ["O", 0.0106, 0.2272, 0.761], ["O", 0.7894, 0.9219, 0.653], ["B", 0.8244, 0.9725, 0.7656], ["O", 0.5478, 0.9986, 0.7453], ["B", 0.8338, 0.6032, 0.6418], ["O", 0.1442, 0.7279, 0.6853], ["O", 0.2916, 0.1803, 0.94], ["B", 0.0582, 0.3367, 0.7812], ["O", 0.8556, 0.8027, 0.7271], ["O", 0.8912, 0.9113, 0.778], ["O", 0.4816, 0.1358, 0.9729], ["O", 0.3836, 0.6501, 0.8599], ["O", 0.903, 0.5256, 0.9524], ["O", 0.1984, 0.4257, 0.781], ["O", 0.1341, 0.9636, 0.6081], ["O", 0.4907, 0.6073, 0.6674], ["O", 0.1771, 0.5757, 0.6571], ["B", 0.5038, 0.6696, 0.7709], ["B", 0.8758, 0.2169, 0.93], ["B", 0.3417, 0.702, 0.8388], ["O", 0.7311, 0.4775, 0.6506], ["B", 0.2294, 0.7079, 0.6683], ["O", 0.1145, 0.5538, 0.9354], ["B", 0.0, 0.6429, 0.6818], ["O", 0.9167, 0.5366, 0.6995], ["O", 0.7197, 0.8197, 0.9652], ["O", 0.8931, 0.9879, 0.8644], ["B", 0.3194, 0.423, 0.7853], ["B", 0.3712, 0.9132, 0.6404], ["O", 0.4019, 0.3894, 0.691], ["O", 0.8793, 0.7, 0.7979], ["B", 0.0303, 0.2608, 0.6903], ["O", 0.937, 0.9735, 0.6912], ["Al", 0.6977, 0.317, 0.9051], ["B", 0.15, 0.8602, 0.9352], ["B", 0.3693, 0.3215, 0.9452], ["B", 0.1957, 0.5286, 0.9537], ["B", 0.5656, 0.2263, 0.9524], ["B", 0.1991, 0.6892, 0.8003], ["O", 0.3175, 0.3135, 0.7996], ["O", 0.5106, 0.1003, 0.8556], ["O", 0.4294, 0.0362, 0.7068], ["O", 0.9491, 0.6773, 0.6592], ["B", 0.0189, 0.0104, 0.8549], ["O", 0.4255, 0.9249, 0.6154], ["B", 0.6285, 0.2242, 0.8525], ["B", 0.2774, 0.2774, 0.6858], ["B", 0.3456, 0.3525, 0.6249], ["O", 0.5606, 0.1954, 0.9262]]}, "structure_after_r2scan": {"lattice_angstrom": [[9.567, 5.524, 0.0], [-9.567, 5.524, 0.0], [0.0, 0.0, 48.377]], "sites_fractional": [["Ga", 0.0085, 0.5001, 0.5797], ["Ga", 0.1668, 0.8503, 0.5802], ["Ga", 0.0161, 0.9983, 0.5805], ["Ga", 0.147, 0.3187, 0.5767], ["Ga", 0.3319, 0.6646, 0.5789], ["Ga", 0.3361, 0.169, 0.5791], ["Ga", 0.497, 0.4932, 0.5774], ["Ga", 0.6655, 0.8284, 0.5789], ["Ga", 0.5008, 0.9964, 0.5812], ["Ga", 0.6724, 0.3275, 0.5807], ["Ga", 0.8339, 0.661, 0.5812], ["Ga", 0.839, 0.1521, 0.5839], ["N", 0.1706, 0.6779, 0.5682], ["N", 0.3396, 0.0053, 0.5665], ["N", 0.1718, 0.1655, 0.5649], ["N", 0.3249, 0.4914, 0.5669], ["N", 0.5001, 0.829, 0.5666], ["N", 0.5057, 0.3318, 0.5666], ["N", 0.665, 0.6605, 0.5674], ["N", 0.8398, 0.9894, 0.5676], ["N", 0.6709, 0.1583, 0.5682], ["N", 0.8378, 0.4972, 0.568], ["N", 0.9937, 0.8249, 0.5654], ["N", 0.9894, 0.3306, 0.5645], ["Ga", 0.1667, 0.6688, 0.5268], ["Ga", 0.3345, 0.0008, 0.5263], ["Ga", 0.1671, 0.1658, 0.5253], ["Ga", 0.3316, 0.4986, 0.5261], ["Ga", 0.5002, 0.8337, 0.5262], ["Ga", 0.501, 0.3323, 0.5262], ["Ga", 0.6677, 0.6666, 0.5264], ["Ga", 0.8352, 0.9998, 0.527], ["Ga", 0.668, 0.1652, 0.5276], ["Ga", 0.834, 0.4996, 0.5271], ["Ga", 0.9988, 0.8323, 0.526], ["Ga", 0.9971, 0.3326, 0.5255], ["N", 0.0, 0.5, 0.5131], ["N", 0.1667, 0.8333, 0.5131], ["N", 0.0, 0.0, 0.5131], ["N", 0.1667, 0.3333, 0.5131], ["N", 0.3333, 0.6667, 0.5131], ["N", 0.3333, 0.1667, 0.5131], ["N", 0.5, 0.5, 0.5131], ["N", 0.6667, 0.8333, 0.5131], ["N", 0.5, 0.0, 0.5131], ["N", 0.6667, 0.3333, 0.5131], ["N", 0.8333, 0.6667, 0.5131], ["N", 0.8333, 0.1667, 0.5131], ["Ga", 0.0, 0.5, 0.4726], ["Ga", 0.1667, 0.8333, 0.4726], ["Ga", 0.0, 0.0, 0.4726], ["Ga", 0.1667, 0.3333, 0.4726], ["Ga", 0.3333, 0.6667, 0.4726], ["Ga", 0.3333, 0.1667, 0.4726], ["Ga", 0.5, 0.5, 0.4726], ["Ga", 0.6667, 0.8333, 0.4726], ["Ga", 0.5, 0.0, 0.4726], ["Ga", 0.6667, 0.3333, 0.4726], ["Ga", 0.8333, 0.6667, 0.4726], ["Ga", 0.8333, 0.1667, 0.4726], ["N", 0.1667, 0.6667, 0.4594], ["N", 0.3333, 1.0, 0.4594], ["N", 0.1667, 0.1667, 0.4594], ["N", 0.3333, 0.5, 0.4594], ["N", 0.5, 0.8333, 0.4594], ["N", 0.5, 0.3333, 0.4594], ["N", 0.6667, 0.6667, 0.4594], ["N", 0.8333, 1.0, 0.4594], ["N", 0.6667, 0.1667, 0.4594], ["N", 0.8333, 0.5, 0.4594], ["N", 0.0, 0.8333, 0.4594], ["N", 1.0, 0.3333, 0.4594], ["Ga", 0.1667, 0.6667, 0.4189], ["Ga", 0.3333, 1.0, 0.4189], ["Ga", 0.1667, 0.1667, 0.4189], ["Ga", 0.3333, 0.5, 0.4189], ["Ga", 0.5, 0.8333, 0.4189], ["Ga", 0.5, 0.3333, 0.4189], ["Ga", 0.6667, 0.6667, 0.4189], ["Ga", 0.8333, 1.0, 0.4189], ["Ga", 0.6667, 0.1667, 0.4189], ["Ga", 0.8333, 0.5, 0.4189], ["Ga", 0.0, 0.8333, 0.4189], ["Ga", 1.0, 0.3333, 0.4189], ["N", 0.0, 0.5, 0.4057], ["N", 0.1667, 0.8333, 0.4057], ["N", 0.0, 0.0, 0.4057], ["N", 0.1667, 0.3333, 0.4057], ["N", 0.3333, 0.6667, 0.4057], ["N", 0.3333, 0.1667, 0.4057], ["N", 0.5, 0.5, 0.4057], ["N", 0.6667, 0.8333, 0.4057], ["N", 0.5, 0.0, 0.4057], ["N", 0.6667, 0.3333, 0.4057], ["N", 0.8333, 0.6667, 0.4057], ["N", 0.8333, 0.1667, 0.4057], ["Ga", 0.0, 0.5, 0.3652], ["Ga", 0.1667, 0.8333, 0.3652], ["Ga", 0.0, 0.0, 0.3652], ["Ga", 0.1667, 0.3333, 0.3652], ["Ga", 0.3333, 0.6667, 0.3652], ["Ga", 0.3333, 0.1667, 0.3652], ["Ga", 0.5, 0.5, 0.3652], ["Ga", 0.6667, 0.8333, 0.3652], ["Ga", 0.5, 0.0, 0.3652], ["Ga", 0.6667, 0.3333, 0.3652], ["Ga", 0.8333, 0.6667, 0.3652], ["Ga", 0.8333, 0.1667, 0.3652], ["N", 0.1667, 0.6667, 0.352], ["N", 0.3333, 1.0, 0.352], ["N", 0.1667, 0.1667, 0.352], ["N", 0.3333, 0.5, 0.352], ["N", 0.5, 0.8333, 0.352], ["N", 0.5, 0.3333, 0.352], ["N", 0.6667, 0.6667, 0.352], ["N", 0.8333, 1.0, 0.352], ["N", 0.6667, 0.1667, 0.352], ["N", 0.8333, 0.5, 0.352], ["N", 0.0, 0.8333, 0.352], ["N", 1.0, 0.3333, 0.352], ["H", 0.3333, 1.0, 0.3309], ["H", 0.1667, 0.1667, 0.3309], ["H", 0.3333, 0.5, 0.3309], ["H", 0.5, 0.8333, 0.3309], ["H", 0.6667, 0.6667, 0.3309], ["H", 0.6667, 0.1667, 0.3309], ["H", 0.8333, 0.5, 0.3309], ["H", 0.0, 0.8333, 0.3309], ["H", 1.0, 0.3333, 0.3309], ["Ga", 0.9959, 0.5019, 0.9996], ["Ga", 0.1667, 0.8412, 0.9986], ["Ga", 0.0011, 0.0065, 0.9995], ["Ga", 0.1728, 0.3457, 0.9977], ["Ga", 0.3391, 0.6717, 0.9998], ["Ga", 0.3448, 0.1798, 0.9978], ["Ga", 0.4878, 0.4876, 0.002], ["Ga", 0.6698, 0.8333, 1.0], ["Ga", 0.4973, 0.0175, 0.0005], ["Ga", 0.6683, 0.3372, 0.0033], ["Ga", 0.8242, 0.6665, 0.0009], ["Ga", 0.8372, 0.1683, 0.0003], ["N", 0.1654, 0.6701, 0.011], ["N", 0.3278, 0.004, 0.0142], ["N", 0.1703, 0.1743, 0.0117], ["N", 0.333, 0.505, 0.0148], ["N", 0.5041, 0.8457, 0.0107], ["N", 0.5055, 0.3344, 0.0163], ["N", 0.6557, 0.66, 0.014], ["N", 0.8334, 0.0023, 0.0137], ["N", 0.6742, 0.1714, 0.0136], ["N", 0.8357, 0.5062, 0.014], ["N", 0.9947, 0.8346, 0.0117], ["N", 0.9988, 0.3373, 0.0128], ["Ga", 0.1663, 0.6672, 0.0526], ["Ga", 0.3323, 0.0011, 0.0537], ["Ga", 0.1682, 0.1686, 0.0524], ["Ga", 0.3327, 0.4998, 0.0541], ["Ga", 0.5008, 0.8353, 0.0527], ["Ga", 0.4997, 0.3328, 0.0551], ["Ga", 0.6645, 0.6651, 0.0539], ["Ga", 0.8337, 0.0005, 0.0536], ["Ga", 0.6681, 0.1668, 0.0539], ["Ga", 0.8342, 0.5011, 0.0542], ["Ga", 0.9997, 0.834, 0.0529], ["Ga", 0.0003, 0.3339, 0.0532], ["N", 0.0, 0.5, 0.0669], ["N", 0.1667, 0.8333, 0.0669], ["N", 0.0, 0.0, 0.0669], ["N", 0.1667, 0.3333, 0.0669], ["N", 0.3333, 0.6667, 0.0669], ["N", 0.3333, 0.1667, 0.0669], ["N", 0.5, 0.5, 0.0669], ["N", 0.6667, 0.8333, 0.0669], ["N", 0.5, 0.0, 0.0669], ["N", 0.6667, 0.3333, 0.0669], ["N", 0.8333, 0.6667, 0.0669], ["N", 0.8333, 0.1667, 0.0669], ["Ga", 0.0, 0.5, 0.1074], ["Ga", 0.1667, 0.8333, 0.1074], ["Ga", 0.0, 0.0, 0.1074], ["Ga", 0.1667, 0.3333, 0.1074], ["Ga", 0.3333, 0.6667, 0.1074], ["Ga", 0.3333, 0.1667, 0.1074], ["Ga", 0.5, 0.5, 0.1074], ["Ga", 0.6667, 0.8333, 0.1074], ["Ga", 0.5, 0.0, 0.1074], ["Ga", 0.6667, 0.3333, 0.1074], ["Ga", 0.8333, 0.6667, 0.1074], ["Ga", 0.8333, 0.1667, 0.1074], ["N", 0.1667, 0.6667, 0.1206], ["N", 0.3333, 1.0, 0.1206], ["N", 0.1667, 0.1667, 0.1206], ["N", 0.3333, 0.5, 0.1206], ["N", 0.5, 0.8333, 0.1206], ["N", 0.5, 0.3333, 0.1206], ["N", 0.6667, 0.6667, 0.1206], ["N", 0.8333, 1.0, 0.1206], ["N", 0.6667, 0.1667, 0.1206], ["N", 0.8333, 0.5, 0.1206], ["N", 0.0, 0.8333, 0.1206], ["N", 1.0, 0.3333, 0.1206], ["Ga", 0.1667, 0.6667, 0.1611], ["Ga", 0.3333, 1.0, 0.1611], ["Ga", 0.1667, 0.1667, 0.1611], ["Ga", 0.3333, 0.5, 0.1611], ["Ga", 0.5, 0.8333, 0.1611], ["Ga", 0.5, 0.3333, 0.1611], ["Ga", 0.6667, 0.6667, 0.1611], ["Ga", 0.8333, 1.0, 0.1611], ["Ga", 0.6667, 0.1667, 0.1611], ["Ga", 0.8333, 0.5, 0.1611], ["Ga", 0.0, 0.8333, 0.1611], ["Ga", 1.0, 0.3333, 0.1611], ["N", 0.0, 0.5, 0.1743], ["N", 0.1667, 0.8333, 0.1743], ["N", 0.0, 0.0, 0.1743], ["N", 0.1667, 0.3333, 0.1743], ["N", 0.3333, 0.6667, 0.1743], ["N", 0.3333, 0.1667, 0.1743], ["N", 0.5, 0.5, 0.1743], ["N", 0.6667, 0.8333, 0.1743], ["N", 0.5, 0.0, 0.1743], ["N", 0.6667, 0.3333, 0.1743], ["N", 0.8333, 0.6667, 0.1743], ["N", 0.8333, 0.1667, 0.1743], ["Ga", 0.0, 0.5, 0.2147], ["Ga", 0.1667, 0.8333, 0.2147], ["Ga", 0.0, 0.0, 0.2147], ["Ga", 0.1667, 0.3333, 0.2147], ["Ga", 0.3333, 0.6667, 0.2147], ["Ga", 0.3333, 0.1667, 0.2147], ["Ga", 0.5, 0.5, 0.2147], ["Ga", 0.6667, 0.8333, 0.2147], ["Ga", 0.5, 0.0, 0.2147], ["Ga", 0.6667, 0.3333, 0.2147], ["Ga", 0.8333, 0.6667, 0.2147], ["Ga", 0.8333, 0.1667, 0.2147], ["N", 0.1667, 0.6667, 0.228], ["N", 0.3333, 1.0, 0.228], ["N", 0.1667, 0.1667, 0.228], ["N", 0.3333, 0.5, 0.228], ["N", 0.5, 0.8333, 0.228], ["N", 0.5, 0.3333, 0.228], ["N", 0.6667, 0.6667, 0.228], ["N", 0.8333, 1.0, 0.228], ["N", 0.6667, 0.1667, 0.228], ["N", 0.8333, 0.5, 0.228], ["N", 0.0, 0.8333, 0.228], ["N", 1.0, 0.3333, 0.228], ["H", 0.3333, 1.0, 0.2491], ["H", 0.1667, 0.1667, 0.2491], ["H", 0.3333, 0.5, 0.2491], ["H", 0.5, 0.8333, 0.2491], ["H", 0.6667, 0.6667, 0.2491], ["H", 0.6667, 0.1667, 0.2491], ["H", 0.8333, 0.5, 0.2491], ["H", 0.0, 0.8333, 0.2491], ["H", 1.0, 0.3333, 0.2491], ["O", 0.4686, 0.4808, 0.6172], ["B", 0.9066, 0.9441, 0.7183], ["B", 0.4599, 0.5707, 0.8591], ["B", 0.8017, 0.5839, 0.7881], ["O", 0.7074, 0.0135, 0.8572], ["O", 0.4137, 0.4927, 0.835], ["O", 0.3231, 0.817, 0.7906], ["O", 0.4589, 0.8486, 0.831], ["B", 0.4593, 0.8556, 0.7995], ["B", 0.1939, 0.5642, 0.63], ["O", 0.3297, 0.6288, 0.618], ["O", 0.4701, 0.4318, 0.9286], ["O", 0.0868, 0.8045, 0.7584], ["O", 0.7549, 0.0292, 0.7736], ["B", 0.2943, 0.1905, 0.868], ["Al", 0.6955, 0.6601, 0.7345], ["O", 0.091, 0.6091, 0.7403], ["O", 0.0213, 0.2019, 0.6053], ["O", 0.1416, 0.4091, 0.964], ["O", 0.3277, 0.001, 0.6511], ["O", 0.2481, 0.3587, 0.6391], ["O", 0.0067, 0.0425, 0.9624], ["O", 0.7816, 0.6131, 0.76], ["O", 0.8681, 0.4179, 0.7443], ["B", 0.9839, 0.1991, 0.7389], ["O", 0.7212, 0.2245, 0.7717], ["B", 0.7797, 0.5064, 0.9495], ["O", 0.8542, 0.3024, 0.9191], ["O", 0.6797, 0.3673, 0.9643], ["Al", 0.6087, 0.5435, 0.908], ["O", 0.9805, 0.3558, 0.7992], ["O", 0.743, 0.4883, 0.9208], ["Al", 0.9323, 0.7957, 0.7645], ["O", 0.1535, 0.1346, 0.8697], ["B", 0.7254, 0.9281, 0.6301], ["O", 0.7221, 0.2357, 0.8302], ["Al", 0.8153, 0.3339, 0.8023], ["O", 0.5023, 0.7624, 0.7896], ["O", 0.2863, 0.1657, 0.6746], ["O", 0.2096, 0.9704, 0.9159], ["O", 0.8587, 0.1579, 0.9605], ["B", 0.2899, 0.1131, 0.9151], ["O", 0.9911, 0.2657, 0.6673], ["O", 0.7667, 0.6227, 0.9628], ["O", 0.1991, 0.8953, 0.9627], ["O", 0.8489, 0.6699, 0.6186], ["B", 0.5187, 0.5342, 0.6875], ["B", 0.0416, 0.6202, 0.94], ["O", 0.7717, 0.4629, 0.798], ["O", 0.1778, 0.2843, 0.6959], ["O", 0.0459, 0.9716, 0.8329], ["B", 0.9505, 0.1061, 0.9495], ["O", 0.7426, 0.0396, 0.6164], ["O", 0.5441, 0.5556, 0.8768], ["O", 0.5737, 0.2543, 0.6626], ["O", 0.9771, 0.2624, 0.7159], ["Al", 0.214, 0.0653, 0.6397], ["B", 0.9262, 0.9877, 0.6644], ["B", 0.7865, 0.9561, 0.8531], ["O", 0.5619, 0.0084, 0.7971], ["O", 0.3699, 0.8154, 0.659], ["O", 0.0779, 0.4933, 0.6148], ["O", 0.0469, 0.0631, 0.6484], ["B", 0.9652, 0.5252, 0.7282], ["B", 0.7467, 0.2949, 0.7462], ["O", 0.7014, 0.3465, 0.8718], ["B", 0.5477, 0.0953, 0.7272], ["B", 0.7297, 0.7226, 0.9491], ["Al", 0.0674, 0.236, 0.6394], ["B", 0.6409, 0.0628, 0.7718], ["Al", 0.43, 0.1298, 0.6787], ["O", 0.6277, 0.7921, 0.6193], ["O", 0.4568, 0.5401, 0.7731], ["O", 0.3326, 0.2245, 0.6181], ["Al", 0.4827, 0.6387, 0.6346], ["O", 0.3436, 0.6412, 0.9631], ["O", 0.0967, 0.6388, 0.7892], ["O", 0.9121, 0.043, 0.7379], ["O", 0.967, 0.1594, 0.9232], ["O", 0.66, 0.2985, 0.6172], ["O", 0.7518, 0.8506, 0.8339], ["Al", 0.8909, 0.8606, 0.8173], ["O", 0.7019, 0.7075, 0.9226], ["O", 0.3691, 0.2619, 0.8453], ["O", 0.6323, 0.5869, 0.7036], ["O", 0.6215, 0.7439, 0.7507], ["O", 0.0501, 0.7366, 0.9285], ["O", 0.2393, 0.649, 0.828], ["Al", 0.5929, 0.032, 0.8359], ["B", 0.3734, 0.3585, 0.8275], ["B", 0.1003, 0.6909, 0.763], ["O", 0.6544, 0.2363, 0.7255], ["O", 0.3581, 0.183, 0.8916], ["O", 0.3803, 0.35, 0.9734], ["B", 0.6599, 0.3434, 0.6434], ["O", 0.0346, 0.2454, 0.7634], ["O", 0.7965, 0.9263, 0.6534], ["B", 0.8441, 0.9931, 0.7668], ["O", 0.5572, 0.0145, 0.7474], ["B", 0.8503, 0.6065, 0.6426], ["O", 0.16, 0.7355, 0.6867], ["O", 0.3018, 0.1884, 0.9388], ["B", 0.0773, 0.3556, 0.7834], ["O", 0.8732, 0.8187, 0.7289], ["O", 0.9037, 0.9284, 0.7804], ["O", 0.4914, 0.1414, 0.9725], ["O", 0.4106, 0.6636, 0.862], ["O", 0.9254, 0.5325, 0.957], ["O", 0.2173, 0.4467, 0.7837], ["O", 0.1396, 0.9652, 0.6084], ["O", 0.4976, 0.6116, 0.6682], ["O", 0.1857, 0.5816, 0.6579], ["B", 0.5227, 0.6859, 0.7711], ["B", 0.8911, 0.2214, 0.931], ["B", 0.367, 0.7159, 0.8412], ["O", 0.7491, 0.4798, 0.6515], ["B", 0.2419, 0.714, 0.6692], ["O", 0.1454, 0.5911, 0.937], ["B", 0.0153, 0.6517, 0.6835], ["O", 0.9331, 0.5511, 0.7021], ["O", 0.728, 0.8196, 0.9656], ["O", 0.9133, 0.013, 0.8671], ["B", 0.3379, 0.4413, 0.7861], ["B", 0.3781, 0.9164, 0.6409], ["O", 0.4228, 0.3932, 0.6905], ["O", 0.8809, 0.7136, 0.8007], ["B", 0.0496, 0.273, 0.692], ["O", 0.9432, 0.985, 0.6922], ["Al", 0.7198, 0.3259, 0.9061], ["B", 0.1547, 0.8704, 0.9361], ["B", 0.3853, 0.3285, 0.9448], ["B", 0.2137, 0.5436, 0.9543], ["B", 0.58, 0.2308, 0.9525], ["B", 0.2201, 0.7023, 0.8034], ["O", 0.3371, 0.3314, 0.8], ["O", 0.5248, 0.1165, 0.856], ["O", 0.4461, 0.0516, 0.7079], ["O", 0.9648, 0.6824, 0.6602], ["B", 0.0373, 0.0372, 0.8562], ["O", 0.4261, 0.9268, 0.6154], ["B", 0.6442, 0.2395, 0.8535], ["B", 0.2939, 0.2855, 0.6862], ["B", 0.3516, 0.3545, 0.6254], ["O", 0.5801, 0.203, 0.9263]]}, "definitions": "The barrier for holes is the channel's valence edge less the insulator's, and that for electrons is the insulator's conduction edge less the channel's. By our own rule, the glass's valence edge passes over one filled level for every 20 anions, which in oxides usually puts it 0.2 to 0.7 eV under the highest, and with nitrogen can put it further. Its conduction edge passes over up to as many empty levels that are spread over fewer than ten atoms.", "run_times": ["r²SCAN and HSE06 on the channel's crystal (4 atoms): 11 s on 16 vCPUs (Intel Xeon).", "melt, quench and vibrations of the glass with PET-MAD, 6 runs (125 atoms): 2,141 to 2,921 s each on 4 vCPUs (AMD EPYC).", "r²SCAN relaxation of the glass in the DFT code, 6 runs (125 atoms): 354 to 1,582 s each on 16 vCPUs (AMD EPYC, Intel Xeon).", "levels of the glass in the DFT code, once with HSE06 and twice with dielectric-dependent PBE0, 6 runs (125 atoms): 179 to 398 s each on 16 vCPUs (AMD EPYC, Intel Xeon).", "melt and quench of the insulator on the channel with PET-MAD, 10 runs (312 atoms): 1,239 to 1,897 s each on 16 vCPUs (AMD EPYC).", "r²SCAN relaxation of the stack in the DFT code, 10 runs (402 atoms): 391 to 921 s each on 16 vCPUs (AMD EPYC)."]}